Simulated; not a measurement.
{"formula": "TaSeO5", "space_group": "P1", "property": "electric field gradients and quadrupole couplings", "method": {"name": "r²SCAN", "program": "dft", "known_error": "In our tests on 74 crystals, 83 quadrupole couplings of various elements lay typically 10% from the measured ones, and within 25% four times in five, though small ones can be far off."}, "notes": ["The gradients are for atoms at rest. Vzz is the tensor's principal value of largest size. A coupling is the size of eQVzz/h, for the isotope's tabulated quadrupole moment Q (Stone, IAEA, INDC(NDS)-0833, 2021). A site's number counts its element's sites in the structure's order.", "Spin–orbit coupling is left out, which can move the gradients at and beside Ta. In our tests it moved some heavy elements' by next to nothing, and Bi's in Bi₂Se₃ by over half.", "The remaining notes are on the crystal's structure and ground state.", "In a wide-gap oxide of Ti, V, Nb, Ta, Mo or W, the gap in r²SCAN is typically 0 to 15% below the measured edge of absorption, by our tests."], "caution": "Some of these results are doubtful; see the notes after them.", "values": {"sites": {"Ta1": {"Vzz_1e21_V_per_m2": -49.7, "asymmetry": 0.15, "isotope": "181Ta", "quadrupole_coupling_size_MHz": 3810, "highest_NQR_line_MHz": 815}, "Ta2": {"Vzz_1e21_V_per_m2": -39.9, "asymmetry": 0.22, "isotope": "181Ta", "quadrupole_coupling_size_MHz": 3058, "highest_NQR_line_MHz": 652}, "Se1": {"Vzz_1e21_V_per_m2": -33.4, "asymmetry": 0.2}, "Se2": {"Vzz_1e21_V_per_m2": -5.9, "asymmetry": 0.66}, "O1": {"Vzz_1e21_V_per_m2": 2.38, "asymmetry": 0.86, "Vzz_axis": "at 89° to its shortest bond (to Ta)", "isotope": "17O", "quadrupole_coupling_size_MHz": 1.47, "highest_NQR_line_MHz": 0.398}, "O2": {"Vzz_1e21_V_per_m2": 13.6, "asymmetry": 0.22, "Vzz_axis": "towards a neighbouring Se", "isotope": "17O", "quadrupole_coupling_size_MHz": 8.45, "highest_NQR_line_MHz": 2.51}, "O3": {"Vzz_1e21_V_per_m2": 1.57, "asymmetry": 0.55, "Vzz_axis": "at 37° to its shortest bond (to Ta)", "isotope": "17O", "quadrupole_coupling_size_MHz": 0.971, "highest_NQR_line_MHz": 0.277}, "O4": {"Vzz_1e21_V_per_m2": 16.6, "asymmetry": 0.04, "Vzz_axis": "towards a neighbouring Se", "isotope": "17O", "quadrupole_coupling_size_MHz": 10.3, "highest_NQR_line_MHz": 3.08}, "O5": {"Vzz_1e21_V_per_m2": 14.4, "asymmetry": 0.13, "Vzz_axis": "towards a neighbouring Se", "isotope": "17O", "quadrupole_coupling_size_MHz": 8.89, "highest_NQR_line_MHz": 2.66}, "O6": {"Vzz_1e21_V_per_m2": 17.4, "asymmetry": 0.13, "Vzz_axis": "towards a neighbouring Se", "isotope": "17O", "quadrupole_coupling_size_MHz": 10.8, "highest_NQR_line_MHz": 3.22}, "O7": {"Vzz_1e21_V_per_m2": 18.5, "asymmetry": 0.07, "Vzz_axis": "towards a neighbouring Se", "isotope": "17O", "quadrupole_coupling_size_MHz": 11.4, "highest_NQR_line_MHz": 3.42}, "O8": {"Vzz_1e21_V_per_m2": 13.6, "asymmetry": 0.13, "Vzz_axis": "towards a neighbouring Se", "isotope": "17O", "quadrupole_coupling_size_MHz": 8.44, "highest_NQR_line_MHz": 2.52}, "O9": {"Vzz_1e21_V_per_m2": -1.26, "asymmetry": 0.92, "Vzz_axis": "at 88° to its shortest bond (to Ta)", "isotope": "17O", "quadrupole_coupling_size_MHz": 0.778, "highest_NQR_line_MHz": 0.208}, "O10": {"Vzz_1e21_V_per_m2": 17.5, "asymmetry": 0.22, "Vzz_axis": "towards a neighbouring Se", "isotope": "17O", "quadrupole_coupling_size_MHz": 10.9, "highest_NQR_line_MHz": 3.23}}}, "structure": {"cell": {"a": 5.283, "b": 6.853, "c": 7.199, "alpha": 104.32, "beta": 111.78, "gamma": 104.52}, "sites": [["Ta", "1a", 0, 0, 0], ["Ta", "1a", 0.4033, 0.5065, 0.5097], ["Se", "1a", 0.4036, 0.1203, 0.7352], ["Se", "1a", 0.5758, 0.8408, 0.2468], ["O", "1a", 0.1109, 0.5727, 0.5155], ["O", "1a", 0.2239, 0.1607, 0.8874], ["O", "1a", 0.229, 0.2152, 0.2868], ["O", "1a", 0.272, 0.833, 0.0527], ["O", "1a", 0.5104, 0.3721, 0.7348], ["O", "1a", 0.4649, 0.6073, 0.276], ["O", "1a", 0.7304, 0.053, 0.4652], ["O", "1a", 0.7217, 0.1501, 0.9455], ["O", "1a", 0.7427, 0.7656, 0.7288], ["O", "1a", 0.789, 0.8129, 0.1313]], "relaxed_in": "r²SCAN", "starting_structure": "a calculated one from the Alexandria database"}, "ground_state": {"method": "r²SCAN", "program": "dft", "energy_above_hull_meV_per_atom": 88, "magnetic_order": "none"}, "notes_on_the_results": {"notes": ["By Löwdin's projections, O10's p orbital along the axis of Vzz holds 1.38 electrons, and the two across it 1.80 each on average; O6's p orbital along the axis of Vzz holds 1.38 electrons, and the two across it 1.79 each on average; O7's p orbital along the axis of Vzz holds 1.34 electrons, and the two across it 1.78 each on average. These counts move charge from anions to cations, so they compare only between sites with like neighbours, and to about 0.03 electron. In our tests such counts followed large changes of a gradient, but not always those of about 10%.", "Where the asymmetry is near 1, Vzz's sign and axis say little."]}, "run_times": {"this_property": ["r²SCAN single point with electric field gradients (14 atoms, 210 k-points): 16 s on 16 vCPUs (AMD EPYC).", "r²SCAN single point (14 atoms, 210 k-points): 22 s on 16 vCPUs (AMD EPYC).", "Together these used 10 vCPU-minutes."]}}